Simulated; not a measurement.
{"formula": "BaCa(CO3)2", "space_group": "P321", "property": "point defect", "of": {"defect": "La on Ba's site"}, "method": {"name": "r²SCAN supercell at one k-point, searched from several starting structures in PBEsol, corrected for its size, and set against HSE06's band edges", "program": "VASP 6.6.1, with our DFT code for the band edges and the permittivity, and pydefect 0.10.1 for the correction"}, "notes": ["Charges from +1 to −3 were calculated, in a supercell of 90 atoms whose images lie 10.6 Å apart. There, at one mean-value k-point, away from Γ, VASP relaxed 19 defect structures with PBEsol, and then, with r²SCAN, the best at each charge that the defect held. A relaxation stops, often at its first step in the second functional, once it is predicted to gain under 4 meV more in the first or 8 meV in the second, and that gain is counted. One that runs out of steps may have up to 50 meV left. The size correction (after Kumagai and Oba) uses a static permittivity of 7.0 to 7.9 by axis.", "This La has its usual valence at a charge of +1, so at −1 and −3 the last electrons may be trapped on the host's atoms beside it. Only the nearest neighbours are listed, so longer bonds may be left out.", "The remaining notes are on the crystal's structure and ground state.", "The gap in r²SCAN is typically 20 to 30% too narrow, by our tests."], "caution": "Some of these results are doubtful; see the notes after them.", "values": {"stable_charges": null, "transition_levels": null}, "structure": {"cell": {"a": 8.69, "c": 6.125}, "sites": [["Ba", "3e", 0.3122, 0, 0], ["Ca", "3f", 0.6387, 0, 0.5], ["C", "2c", 0, 0, 0.2656], ["C", "2d", "1/3", "2/3", 0.1833], ["C", "2d", "1/3", "2/3", 0.6439], ["O", "6g", 0.0051, 0.8547, 0.2593], ["O", "6g", 0.1791, 0.6539, 0.1807], ["O", "6g", 0.1902, 0.5139, 0.6401]], "relaxed_in": "r²SCAN", "starting_structure": "a measured one from the Crystallography Open Database"}, "ground_state": {"method": "r²SCAN", "program": "our DFT code", "energy_above_hull_meV_per_atom": 0, "magnetic_order": "none"}, "notes_on_the_results": {"notes": ["The band edges are HSE06's, by our DFT code, 6.1 eV apart. Aligned by the mean electrostatic potential, HSE06's valence-band top lies 0.88 eV below r²SCAN's, and its conduction-band bottom 0.47 eV above r²SCAN's, whose gap is 4.75 eV with the supercell's settings. Unless it is said below, a deep level stays put while those edges move, so its depth changes by that edge's shift.", "The defect's levels aren't settled, since at a charge of −1 and −3 a run didn't finish or didn't settle.", "The study goes on without counting those runs of the defect, so none of the numbers below is settled. As the Fermi level rises through the gap, the defect's charge goes from +1 to −1, then −3. (+1/−1) lies 4.28 eV above the valence-band top and 1.82 eV below the conduction-band bottom. It takes more than one electron at once, but there the charge 0 lies 0.08 eV higher with its electron self-trapped (and its self-interaction taken out), so near that a negative U isn't shown. (−1/−3) lies 4.46 eV above the valence-band top and 1.64 eV below the conduction-band bottom. It takes more than one electron at once (negative U), and there the charge −2 lies 0.91 eV higher. A missing state could only deepen the donor level.", "At a charge of +1, it has 10 O at 2.60 to 2.69 Å and 4 C at 3.03 to 3.06 Å, where Ba had 10 O at 2.79 to 2.87 Å and 4 C at 3.16 to 3.20 Å. At a charge of −1, it has 10 O at 2.41 to 2.94 Å and 4 C at 3.01 to 3.26 Å, where Ba had 10 O at 2.79 to 2.87 Å and 4 C at 3.16 to 3.20 Å, and lies 0.4 Å off the site. At a charge of −3, it has 10 O at 2.42 to 2.91 Å and 4 C at 3.03 to 3.24 Å, where Ba had 10 O at 2.79 to 2.87 Å and 4 C at 3.16 to 3.20 Å, and lies 0.4 Å off the site.", "Formation energy, not settled: −0.08 eV with the Fermi level in mid-gap (−3.13 eV at the valence-band top and −3.94 eV at the conduction-band bottom), under the conditions of growth that favour the defect most, with chemical potentials, counted from the elements at 0 K, of −5.97 eV for La and −4.78 eV for Ba, in equilibrium with elemental C, solid BaCO₃ from the Materials Project, solid La₂(CO₃)₃ from our own calculations and solid La₂O₂(CO₃) from the Materials Project. Where the energy is below zero, the defect would form until it had moved the Fermi level.", "At a charge of 0 the defect can capture a hole from the valence-band top, which frees 4.36 eV. Its luminescence isn't settled, since its levels aren't, so these numbers are only for information. The atoms then move, by 3.0 amu^½ Å in mass-weighted distance, and give 1.31 eV to phonons, so the emission peaks at 3.05 eV. Of that relaxation, 0.46 eV is the correction for the cell's size, mostly for the ions' polarisation beyond it. The motion and its forces are only those within the cell. By the forces that set off that motion, the phonons' mean energy is 62 meV, and so the Huang–Rhys factor is 21. That makes the band 0.67 eV wide at half its height in the cold, and 0.73 eV at 300 K. The two states' parabolas cross 1.8 eV up, which is the classical barrier to capture without light. Any error in HSE06's gap passes into these energies. This capture is at the level (+1/0), 4.36 eV above the valence-band top and 1.74 eV below the conduction-band bottom. That isn't among the levels above, since the state at a charge of 0 misses being stable by 0.08 eV where it comes nearest. In that state the electron traps itself. 100% of its orbital is on one La. The La's 10 bonds to O, of 2.60 to 2.69 Å, lengthen by between 0.13 and 0.16 Å.", "At a charge of −1 and −3 at least one starting structure didn't settle, or rearranged the whole cell, and is left out. Where La has a partly filled d or f shell, its levels are less sure, since r²SCAN misplaces such a shell.", "Another form of this crystal is 3 meV per atom lower, so this one may be unstable to a distortion that this supercell can't hold."], "on_the_method": {"known_error": "Twenty donors' levels were 0.15 eV from measured ones on average, but the seven deeper than 0.1 eV were 0.4 off and the worst 1.4; formation energies were 0.5 eV off for Schottky and Frenkel pairs, nearly all in halides, and a like calculation of neutral oxygen vacancies was 0.8 eV off."}}, "run_times": {"this_property": ["Our DFT code, r²SCAN single point (30 atoms, 36 k-points): 22 s on 4 vCPUs (AMD EPYC).", "Our DFT code, HSE06 single point (30 atoms, 18 k-points): 71 s on 16 vCPUs (AMD EPYC).", "Our DFT code, r²SCAN single point with band energies (30 atoms, 60 k-points, bands at 4 k-points): 23 s on 4 vCPUs (AMD EPYC).", "Our DFT code, r²SCAN DFPT Γ-point phonons, permittivity and Born charges with their ground state (30 atoms, 36 k-points, further k-points of its own for the field's response): 93 s on 16 vCPUs (AMD EPYC).", "pydefect, finite-size charge corrections, 26 runs: 2 to 4 s each on 4 vCPUs, summing to 61 s.", "Its runs, timed or not, include those on the perfect crystal, and any on an element, but not those behind its hull of competing phases."]}}